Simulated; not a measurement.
{"formula": "Eu3Rh8B6", "space_group": "Fmmm", "property": "Mössbauer parameters", "of": {"nucleus": "151Eu"}, "method": {"name": "r²SCAN", "program": "dft", "known_error": "In our tests its isomer shifts missed 26 measured ones by 1.3 mm/s on average, of a range of 14."}, "notes": ["The parameters are for atoms at rest. Velocities are for the γ ray of 21.54 keV. The coupling is eQVzz, for the ground level's tabulated quadrupole moment Q of +903 mb (Stone, IAEA, INDC(NDS)-0833, 2021). A site's number counts its element's sites in the structure's order.", "The isomer shift is against EuF₃, from the density at the nucleus by a straight line that is fitted to the measured shifts of 26 sites. It spreads the shifts of Eu(II) about half as widely again as they are measured. For Eu(III) it has held only in oxides and a fluoride. Beside Cl and Br, r²SCAN left that ion partly divalent, and its shift 4 mm/s too low. We haven't compared this nucleus's calculated couplings with measured ones.", "Spin–orbit coupling is left out, which can move the gradients at and beside Eu. In our tests it moved some heavy elements' by next to nothing, and Bi's in Bi₂Se₃ by over half.", "The gradients are those of the magnetic state, whose order, uneven filling of the orbitals or slight distortion can give a site a gradient or an asymmetry that the structure's symmetry forbids.", "In a metal, Eu that is really trivalent or of intermediate valence can come out too nearly divalent, with a shift that is several mm/s too low.", "Where the asymmetry is near 1, the signs and Vzz's axis say little.", "The remaining notes are on the crystal's structure and ground state.", "r²SCAN puts Eu's filled 4f levels too high, which narrows the gap of a compound of divalent Eu or closes it, and its volume can be 5% too small. It also binds trivalent Eu too weakly, by about 0.6 eV for each Eu atom beyond its usual error, in our test against measurement.", "r²SCAN can choose the wrong magnetic order in a metal."], "values": {"sites": {"Eu1": {"isomer_shift_mm_per_s": -5.3, "quadrupole_coupling_mm_per_s": 33.28, "Vzz_1e21_V_per_m2": 26.5, "asymmetry": 0.04, "Vzz_axis": "along c (towards a neighbouring Eu)"}, "Eu2": {"isomer_shift_mm_per_s": -6.4, "quadrupole_coupling_mm_per_s": -23.69, "Vzz_1e21_V_per_m2": -18.9, "asymmetry": 0.94, "Vzz_axis": "along b (towards a neighbouring B)"}}, "mean_isomer_shift_mm_per_s": -6.0}, "structure": {"cell": {"a": 5.534, "b": 9.857, "c": 17.089}, "sites": [["Eu", "4a", 0, 0, 0], ["Eu", "8i", 0, 0, 0.1815], ["Rh", "8f", 0.25, 0.25, 0.25], ["Rh", "8i", 0, 0, 0.4131], ["Rh", "16j", 0.25, 0.25, 0.0848], ["B", "8h", 0, 0.334, 0], ["B", "16m", 0, 0.1617, 0.3293]], "relaxed_in": "r²SCAN", "starting_structure": "a measured one from the Crystallography Open Database"}, "ground_state": {"method": "r²SCAN", "program": "dft", "energy_above_hull_meV_per_atom": 0, "magnetic_order": "ferromagnetic"}, "notes_on_the_results": {"notes": ["No hyperfine field is given, since in our tests at Eu and Gd its contact part was 3 to 8 times the whole measured field."]}, "run_times": {"this_property": ["r²SCAN single point with electric field gradients, 3 runs (17 atoms, spin-polarised): from 2.3 min to 7.8 min (both of those: 375 k-points) on 16 vCPUs (AMD EPYC), summing to 15 min."]}}